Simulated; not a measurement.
{"property": "XPS core-level shifts at a defect", "host": "zinc-blende AlAs", "formula": "AlAs", "space_group": "F-43m", "defect": "a vacancy of Al next to a vacancy of As", "symbol": "v_Al–v_As(-2)", "charge": -2, "series": ["Core-level shifts of the host's atoms around native defects in zinc-blende AlAs"], "method": "Every value is calculated by DFT, and not measured, in the plane-wave PAW program VASP 6.6.1. The cell has 216 sites, on a lattice from r²SCAN in our DFT code, with one mean-value k-point, a cutoff of 320 eV and the PAW files Al_GW and As_GW. The start is the lowest state of this charge in an earlier search of many sites, shapes and spins, in r²SCAN and HSE06. Its relaxation is in the meta-GGA r²SCAN, as a closed shell. That state's bonds, charges and core levels are used to choose at most three atoms, within 5.5 Å of the defect. On that structure, r²SCAN, the screened hybrid HSE06 and the GGA PBEsol give each one's binding energy as the difference of two total energies (ΔSCF), without and with a whole core hole. Its electron leaves the cell, the valence electrons relax, and the atoms and the other core electrons are held. The hole has no spin, and there is no spin–orbit coupling. Such an energy holds a constant of the PAW file, so only its shift is given, from a reference in the same supercell. Our own code aligns each cell with the perfect one by its far atoms' core levels, and takes out the potential of a charged defect's images, as Kumagai and Oba's point charges (Phys. Rev. B 89, 195205) in the crystal's calculated static permittivity. Bader charges are from critic2, with the smooth valence density summed in the whole density's basins, so they can differ from all-electron ones. The warm-ups start from neutral atoms' density, which in a charged cell draws a harmless warning from VASP's mixer (BRMIX).", "definitions": "A positive shift is to a higher binding energy. It's that between two peaks of one sample, with one Fermi level, in the limit of few defects. A defect that moves the Fermi level also moves all the peaks together, which isn't counted. A charged defect's own potential is counted, with no screening by free carriers or by a nearby defect of the other sign. The initial-state part is from the Kohn–Sham core level in the ground state, and the screening part is the rest, which is negative where the electrons screen the hole better than at the reference. The final state is the one that an SCF with a closed shell reached, and there are no satellites, widths or intensities. Few atoms lie beside a dilute defect, so a shift doesn't show that its peak could be seen. A small v is a vacancy.", "lab_check": "This method missed its lab check, whose mark was a mean miss of 25%. On 36 shifts of a host's atom with one or two known bonds changed, r²SCAN's mean miss was 0.63 eV, or 56% of the measured shifts' mean size (59% in HSE06 and 52% in PBEsol). Of the 34 that were measured at 0.3 eV or more, it gave 33 the right sign and 1 almost no shift, but it gave the smaller shift of Si–H in silicon the wrong sign. All are lines of O, C, Si, Ge or As, so no metal's line was checked, and none was measured at a lone defect in a bulk crystal. They are of the same bond at a surface, at an interface or in a film, where its strain, screening and charge differ. Our shift was too large in 13 of the 14 where our defect was charged (mostly O–H), and too small in 15 of the 22 where it was neutral. On 6 shifts between two forms of a guest, mostly in heavily doped or implanted samples, r²SCAN's mean miss was 2.55 eV (89%), with every sign right. Most of that miss is from two shifts in SiO₂ between forms of opposite charge, which it made about 2.5 times too large.", "known_error": "In our tests in r²SCAN, a cell about twice as large moved 35 shifts at 16 charged defects by a mean 0.02 eV (1.5% of their mean size) and at most 0.08, and 12 shifts at 6 neutral ones by a mean 0.04 eV (6%) and at most 0.15, at a deep defect in silicon. A cutoff of 600 eV with harder PAW files for the light elements moved 20 shifts by a mean 0.01 eV (0.7%). Like atoms' core levels in the perfect cells differ by up to 0.04 eV, and mostly by under 0.01, so a shift of under 0.1 eV means little. Searching 61 defects again, with three times the random moves, found a lower state at 7 of their 183 stable charges (4%).", "notes": ["Any electrons in the empty site are counted in its neighbours' Bader charges, and can be shared out unevenly among like atoms, so only their sum is reliable.", "With one k-point, atoms that should be alike beside a deep defect in silicon can differ in their places and shifts, and the most shifted of them is the one given. This host has shown the same error.", "In our tests on a few gas molecules, the frozen core of this PAW file for Al put two Al 2p shifts a mean 0.15 eV (12%) off all-electron ΔSCF's in PySCF.", "This PAW file for As freezes the shallow 3d shell that holds the hole, which can put its shifts off, above all beside O or F. "], "lines": [{"line": "Al 2p", "atom": "Al1", "which": "the Al whose bonds the defect changes most, or one of several such, which is on or near a site of its own, 2.2 Å from the nearest part of the defect", "neighbours_in_r²SCAN": "3 As at 2.48 to 2.50 Å", "Bader_charge_in_r²SCAN_e": 1.47, "against": "the line of Al in the perfect crystal", "shift_eV": {"r²SCAN": -0.37, "HSE06": -0.28, "PBEsol": -0.33}, "agreement_between_methods": "The three methods agree on the sign. They span 0.09 eV, or 28% of their mean size.", "parts_in_r²SCAN_eV": {"initial_state": 0.01, "screening": -0.38}, "alignment_and_images_included_in_r²SCAN_eV": -0.52, "reference_sites_in_r²SCAN": [{"neighbours": "4 As at 2.46 Å", "Bader_charge_e": 1.99}]}, {"line": "As 3d", "atom": "As5", "which": "the As whose bonds the defect changes most, or one of several such, which is on or near a site of its own, 2.2 Å from the nearest part of the defect", "neighbours_in_r²SCAN": "3 Al at 2.40 to 2.42 Å", "Bader_charge_in_r²SCAN_e": -1.81, "against": "the line of As in the perfect crystal", "shift_eV": {"r²SCAN": -1.49, "HSE06": -1.5, "PBEsol": -1.37}, "agreement_between_methods": "The three methods agree on the sign. They span 0.13 eV, or 9% of their mean size.", "parts_in_r²SCAN_eV": {"initial_state": -1.44, "screening": -0.05}, "alignment_and_images_included_in_r²SCAN_eV": -0.52, "reference_sites_in_r²SCAN": [{"neighbours": "4 Al at 2.46 Å", "Bader_charge_e": -1.99}]}, {"line": "Al 2p", "atom": "Al13", "which": "of the Al at and around the defect, the one with the largest initial-state shift, which is on or near a site of its own, 3.9 Å from the nearest part of the defect", "neighbours_in_r²SCAN": "4 As at 2.40 to 2.50 Å", "Bader_charge_in_r²SCAN_e": 1.96, "against": "the line of Al in the perfect crystal", "shift_eV": {"r²SCAN": -0.84, "HSE06": -0.83, "PBEsol": -0.78}, "agreement_between_methods": "The three methods agree on the sign. They span 0.06 eV, or 7% of their mean size.", "parts_in_r²SCAN_eV": {"initial_state": -0.82, "screening": -0.02}, "alignment_and_images_included_in_r²SCAN_eV": -0.51, "reference_sites_in_r²SCAN": [{"neighbours": "4 As at 2.46 Å", "Bader_charge_e": 1.99}]}], "structure_in_r²SCAN": {"shape": "A 4-fold site of As is empty. A 4-fold site of Al is empty. The two empty sites are 2.46 Å apart.", "largest_force_eV_per_Å": 0.02, "triplet_above_the_closed_shell_at_this_structure_and_k_point_eV": 1.46, "nearest_and_most_shifted_atoms": {"columns": "atom, x, y and z (Å from the defect's middle), Bader charge (e), and initial-state shift (eV; Al 2p and As 3d) from its own site in the perfect crystal, or for one of the defect's own atoms from its reference", "rows": ["Al1 -1.995 1.995 0.492 +1.47 +0.01", "Al2 0.494 1.996 -1.997 +1.47 +0.01", "Al3 -1.996 -0.494 -1.998 +1.47 +0.01", "As4 -0.567 -1.990 1.987 -1.81 -1.44", "As5 1.990 0.568 1.987 -1.81 -1.44", "As6 1.990 -1.989 -0.569 -1.81 -1.44", "As7 -3.444 0.689 2.063 -1.95 -0.43", "As8 -0.689 3.445 2.063 -1.95 -0.43", "As9 2.064 3.445 -0.693 -1.95 -0.43", "As10 -3.445 -2.064 -0.693 -1.95 -0.43", "As11 2.063 0.689 -3.447 -1.95 -0.43", "Al12 -2.033 -0.807 3.476 +1.96 -0.82", "Al13 3.476 -0.805 -2.034 +1.96 -0.82", "As14 -0.689 -2.063 -3.448 -1.95 -0.43", "Al15 0.807 2.033 3.477 +1.96 -0.82", "Al16 0.805 -3.476 -2.034 +1.96 -0.82", "Al17 3.476 2.035 0.805 +1.96 -0.82", "Al18 -2.035 -3.477 0.806 +1.96 -0.82"]}, "primitive_cell_Å": ["2.8394 -2.8394 0.0000", "-2.8394 0.0000 -2.8393", "2.8394 2.8394 0.0000"], "supercell_matrix": [[-3, -6, -3], [-3, 0, 3], [-3, 0, -3]], "nearest_image_Å": 17}, "run_times": ["r²SCAN relaxation in VASP, with core levels and a triplet's single point (214 atoms): 1,210 s on 16 vCPUs (Intel Xeon).", "r²SCAN relaxation of the perfect cell in VASP, with core levels (216 atoms): 472 s on 16 vCPUs (AMD EPYC).", "r²SCAN single point in VASP, and its Bader charges in critic2, 2 runs (214 to 216 atoms): 317 to 457 s each on 16 vCPUs (AMD EPYC, Intel Xeon).", "r²SCAN single points without a core hole and with each, in VASP, from a semilocal warm-up, 3 runs (214 to 216 atoms): 641 to 1,710 s each on 16 vCPUs (AMD EPYC, Intel Xeon).", "HSE06 single point without a core hole, in VASP, from a semilocal warm-up, 2 runs (214 to 216 atoms): 947 to 1,447 s each on 16 vCPUs (AMD EPYC).", "HSE06 single point with a core hole, in VASP, from a semilocal warm-up, 5 runs (214 to 216 atoms): 1,336 to 1,848 s each on 16 vCPUs (AMD EPYC, Intel Xeon).", "PBEsol single points without a core hole and with each, in VASP, from a semilocal warm-up, 3 runs (214 to 216 atoms): 235 to 649 s each on 16 vCPUs (AMD EPYC, Intel Xeon).", "PBEsol single point without a core hole, in VASP, from a semilocal warm-up (216 atoms): 310 s on 16 vCPUs (AMD EPYC)."]}